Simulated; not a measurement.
{"formula": "Ge3N4", "space_group": "Fd-3m", "property": "relaxed structure and ground state", "method": {"name": "r²SCANh", "program": "dft", "in_general": "The crystal is relaxed with density functional theory in a plane-wave PAW code, using r²SCANh, a hybrid of r²SCAN with a tenth of exact exchange, with spin. DFT starts from a learned potential's guess (PET-MAD or PET-OMat) where that lies near the starting structure, and from the starting structure too where the guess goes far. A few collinear magnetic orders are tried wherever a moment survives, and the relaxation keeps the starting symmetry unless such an order lowers it. All this is at 0 K, for perfectly ordered crystals, without zero-point energy, spin–orbit coupling, a Hubbard U or long-range dispersion forces. Here r²SCAN relaxes each crystal first and searches its magnetic orders. r²SCANh then relaxes it again on a coarser k-mesh, and its energy is corrected to the usual mesh by the change that r²SCAN shows between the two. That leaves an error of about 2 meV per atom in an insulator, and up to 20 in a metal. Where both functionals give a crystal no moments and a gap of over 0.15 eV, and r²SCAN shows that the coarser mesh displaces its structure, that is corrected in the same way."}, "values": {"volume_Å3_per_atom": 9.79, "density_g_per_cm3": 6.64, "formation_energy_eV_per_atom": -0.06, "band_gap_eV": 3.43, "least_direct_gap_eV": 3.48, "magnetic_order": "none"}, "structure": {"origin_choice": 2, "cell": {"a": 8.184}, "sites": [["Ge", "8a", 0.125, 0.125, 0.125], ["Ge", "16d", 0.5, 0.5, 0.5], ["N", "32e", 0.258, 0.258, 0.258]], "relaxed_in": "r²SCANh", "starting_structure": "a calculated one from the Materials Project", "before_relaxation": {"space_group": "Fd-3m", "origin_choice": 2, "cell": {"a": 8.312}, "sites": [["Ge", "8a", 0.125, 0.125, 0.125], ["Ge", "16d", 0.5, 0.5, 0.5], ["N", "32e", 0.2582, 0.2582, 0.2582]]}}, "notes_on_the_results": {"notes": ["Relaxed Ge₃N₄: space group Fd-3m, 14 atoms in the primitive cell, 9.79 Å³ per atom, 6.64 g/cm³", "Neighbours: Ge1 has 4 N at 1.89 Å [GeN₄ tetrahedron]. Ge2 has 6 N at 1.98 Å [GeN₆ octahedron, angles 86 to 94°]. N has 4 Ge (1 at 1.89 and 3 at 1.98 Å). The shortest Ge–Ge distance is 2.89 Å.", "Formation energy: −0.060 eV per atom, from Ge (space group Fd-3m) and N₂ molecules.", "Magnetism: no moments.", "r²SCAN had relaxed the crystal to 9.90 Å³ per atom.", "Band gap (r²SCANh): 3.43 eV, indirect, from a point near k = (0.55, 0.55, 0) to Γ. The least direct gap is 3.48 eV, at Γ. On this structure r²SCAN's gap is 2.73 eV, and its least direct gap is 2.76 eV. Here k is in the reciprocal axes of the conventional cell."]}, "run_times": {"this_calculation": ["r²SCAN single point, 4 runs (14 atoms): from 3 s (4×4×4 k-mesh) to 8 s (4×4×4 k-mesh, spin-polarised) on 4 vCPUs (AMD EPYC), summing to 23 s.", "r²SCAN relaxation (14 atoms, 4×4×4 k-mesh, 5 steps): 7 s on 4 vCPUs (AMD EPYC).", "r²SCANh relaxation (14 atoms, 4×4×4 k-mesh, 4 steps): 17 s on 16 vCPUs (AMD EPYC).", "r²SCAN single point with band energies, 2 runs (14 atoms, 4×4×4 k-mesh): 4 s (bands at 9 k-points) and 8 s (bands at 33 k-points) on 4 vCPUs.", "r²SCANh single point with band energies (14 atoms, 4×4×4 k-mesh, bands at 1 k-point): 14 s on 16 vCPUs (AMD EPYC).", "Together these used 11 vCPU-minutes."]}}